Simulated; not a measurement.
{"formula": "Sr3B2Se6", "space_group": "C2/c", "property": "electric field gradients and quadrupole couplings", "method": {"name": "r²SCAN+rVV10", "program": "dft", "known_error": "In our tests on 74 crystals, 83 quadrupole couplings of various elements lay typically 10% from the measured ones, and within 25% four times in five, though small ones can be far off."}, "notes": ["The gradients are for atoms at rest. Vzz is the tensor's principal value of largest size. A coupling is the size of eQVzz/h, for the isotope's tabulated quadrupole moment Q (Stone, IAEA, INDC(NDS)-0833, 2021). A site's number counts its element's sites in the structure's order.", "The remaining notes are on the crystal's structure and ground state.", "The gap in r²SCAN+rVV10 is typically 20 to 30% too narrow, by our tests."], "caution": "Some of these results are doubtful; see the notes after them.", "structure": {"cell": {"a": 10.536, "b": 6.936, "c": 16.098, "beta": 102.89}, "sites": [["Sr", "4e", 0, 0.0246, 0.25], ["Sr", "8f", 0.162, 0.4842, 0.5865], ["B", "8f", 0.1379, 0.3873, 0.8654], ["Se", "8f", 0.0717, 0.1884, 0.9328], ["Se", "8f", 0.1108, 0.3428, 0.3935], ["Se", "8f", 0.2229, 0.2946, 0.7773]], "relaxed_in": "r²SCAN+rVV10", "starting_structure": "a guess, made by putting other elements into another crystal's structure, and relaxing or resizing it with learned potentials"}, "values": {"sites": {"Sr1": {"Vzz_1e21_V_per_m2": 0.53, "asymmetry": 0.04, "isotope": "87Sr", "quadrupole_coupling_size_MHz": 3.92, "highest_NQR_line_MHz": 0.653}, "Sr2": {"Vzz_1e21_V_per_m2": -2.36, "asymmetry": 0.84, "isotope": "87Sr", "quadrupole_coupling_size_MHz": 17.4, "highest_NQR_line_MHz": 2.73}, "B": {"Vzz_1e21_V_per_m2": 2.44, "asymmetry": 0.05, "Vzz_axis": "at 90° to its shortest bond (to Se)", "isotope": "11B", "quadrupole_coupling_size_MHz": 2.4, "highest_NQR_line_MHz": 1.2}, "Se1": {"Vzz_1e21_V_per_m2": 19.5, "asymmetry": 0.7}, "Se2": {"Vzz_1e21_V_per_m2": 19.7, "asymmetry": 0.78}, "Se3": {"Vzz_1e21_V_per_m2": -20.3, "asymmetry": 1.0}}}, "ground_state": {"method": "r²SCAN+rVV10", "program": "dft", "energy_above_hull_meV_per_atom": 16, "magnetic_order": "none"}, "notes_on_the_results": {"notes": ["By Löwdin's projections, B's p orbital along the axis of Vzz holds 0.59 electrons, and the two across it 0.84 each on average. These counts move charge from anions to cations, so they compare only between sites with like neighbours, and to about 0.03 electron. In our tests such counts followed large changes of a gradient, but not always those of about 10%.", "Where the asymmetry is near 1, Vzz's sign and axis say little."]}, "run_times": {"this_property": ["r²SCAN+rVV10 single point with electric field gradients (22 atoms, 72 k-points): 22 s on 16 vCPUs (AMD EPYC).", "r²SCAN+rVV10 single point (22 atoms, 72 k-points): 35 s on 16 vCPUs (AMD EPYC).", "Together these used 15 vCPU-minutes."]}}